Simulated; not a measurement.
{"formula": "Sc6Zn3Al", "space_group": "P2_1/m", "property": "Bader charges", "method": {"name": "r²SCAN, with Bader's analysis of the density", "program": "our DFT code", "known_error": "In our tests on over 100 crystals, our DFT code's and VASP's mean charges of an element differed by 0.01 e in the median, and by about 0.3 e at most, in perchlorates, where our DFT code's match a calculation with all the electrons."}, "notes": ["Sites are numbered by element in the order of the structure's list, and are given only where an element's atoms differ by 0.05 e or more.", "A Bader charge is not an oxidation state: in a salt it's usually smaller, and in an alloy it also counts how the atoms share the space.", "Our own script averages the atoms' charges, and gives any maximum of the density on a bond between two like atoms of a non-metal or metalloid to those atoms.", "Electrons between the atoms, as in an electride, count as an atom's unless the density has a maximum there."], "structure": {"cell": {"a": 8.471, "b": 4.708, "c": 10.407, "beta": 106.41}, "sites": [["Sc", "2e", 0.0337, 0.25, 0.4063], ["Sc", "2e", 0.249, 0.25, 0.9993], ["Sc", "2e", 0.3723, 0.25, 0.3263], ["Sc", "2e", 0.3854, 0.25, 0.6135], ["Sc", "2e", 0.6688, 0.25, 0.1888], ["Sc", "2e", 0.8526, 0.25, 0.8228], ["Zn", "2e", 0.1197, 0.25, 0.7186], ["Zn", "2e", 0.7257, 0.25, 0.5299], ["Zn", "2e", 0.9718, 0.25, 0.1208], ["Al", "2e", 0.546, 0.25, 0.8903]], "relaxed_in": "r²SCAN", "starting_structure": "a calculated one from the Alexandria database"}, "values": {"mean_charges_e": {"Sc": 1.27, "Zn": -1.82, "Al": -2.16}, "charges_of_unlike_sites_e": {"Sc1": 1.37, "Sc2": 1.34, "Sc3": 1.09, "Sc4": 1.19, "Sc5": 1.3, "Sc6": 1.32, "Zn1": -1.56, "Zn2": -2.23, "Zn3": -1.66}, "mean_basin_volumes_Å3": {"Sc": 13.7, "Zn": 28.1, "Al": 32.9}}, "ground_state": {"method": "r²SCAN", "program": "our DFT code", "energy_above_hull_meV_per_atom": 54, "magnetic_order": "none"}, "run_times": {"this_property": ["Our DFT code, r²SCAN single point with Bader charges (20 atoms, 240 k-points): 48 s on 16 vCPUs (Intel Xeon)."]}}